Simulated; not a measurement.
{"subject": "A step of wet etching: the Si–Si bond of SiF–Si at a corner of a ten-atom cage cut from silicon and capped with H, as on a (111) face, attacked in water by HF, with 3 further water molecules", "context": "The cluster is a free molecule that stands for one site of silicon, with no lattice to hold it. The etchant is met in dilute HF. Clusters and etchants are crossed systematically, so this needn't be a workable etch, and one step's rate isn't a film's etch rate.", "cluster_smiles": "F[Si:1]12[SiH2][SiH]3[SiH2][SiH]([SiH2][SiH]([SiH2]3)[SiH2:2]1)[SiH2]2", "etchant_smiles": "[FH:3]", "numbered_atoms": "1 is the centre, 2 leaves it, and 3 or an atom like it attacks. Protons on N, O, S and halogens are free to move, so the names are of the starting forms.", "total_charge": 0, "method": {"search": "A learned potential (OrbMol-v2), with a correction for the solvent that we fitted to DFT, searched at random for the complexes, intermediates and saddles, with protons passing directly or by way of the other molecules. It kept only paths on which the named etchant breaks the named bond, though a water may bind the centre too, and which leave the cluster's other bonds whole. So an attack by another of the molecules, on another bond or on a capping group may be faster. Most of that search ran on a quicker network that we taught to copy the potential, which then refined the lowest. All structures are closed shells, so no path by way of radicals, or of the solid's own electrons and holes, was searched.", "structures_and_vibrations": "B3LYP-D4 in PySCF, in a C-PCM continuum of water with SMD's radii (but at least 2 Å for metals), then converged the lowest candidates, followed each saddle downhill to both its ends by relaxations in short steps, and gave the vibrations, by differences of its forces. Its basis is def2-SVP on H to F, and def2-TZVP on heavier atoms without the main groups' f functions, with diffuse functions on N, chalcogens and halogens. Every structure, vibration and energy here is from DFT or beyond. ", "energies": "Final energies are single points by PySCF, in the def2-TZVPD basis with density fitting, in SMD's continuum of water at 25 °C, with SMD18's radii for Br and I and at least 2 Å for each metal. Elements past Kr have def2's scalar-relativistic core potentials, and there is no other relativity, no spin–orbit coupling and no counterpoise correction. The second continuum is C-PCM, with 1.2 times the van der Waals radii (1.32 Å for H, and at least 2.4 Å for metals) and no surface tensions. The values in a vacuum are on the same structures. There most ions with two or more negative charges don't bind their last electrons, which only the basis holds in. CCSD(T) is a composite estimate of its basis limit in a vacuum, with ωB97M-V's solvation energy added: Hartree–Fock in quadruple zeta, MP2's correlation extrapolated from triple and quadruple zeta (both by PySCF), and Psi4's DLPNO-CCSD(T) less its local MP2 in triple zeta, with its normal cut-offs, but for a tight one on pairs and looser ones on triples. The bases are jun-cc-pV(n+d)Z for H, B to F and Al to Cl, cc-pwCVnZ for the d block, and aug-cc-pwCVnZ less its highest diffuse shell for the heavier p block, with core potentials from Cu on. The d block's outer cores and the heavier p block's d shells are correlated, and other cores are frozen. On 14 small reactions of ours, the local approximation was 0.014 eV (0.6% of their mean size) from canonical CCSD(T) on average, and at most 0.04 eV (3%), and bound every complex a little too weakly.", "charges_and_bond_orders": "Charges, Wiberg's bond orders (both in intrinsic atomic orbitals) and frontier levels are ωB97M-V's in SMD. Atoms are numbered by their lines in that point's own structure, and angles are in degrees.", "free_energies": "A free energy adds to each method's energy the zero-point and thermal terms of a rigid rotor and harmonic oscillator, with Grimme's free-rotor entropy for soft modes, at 1 mol/L. Each state is the lowest arrangement that was found for it, with no symmetry number or entropy of conformers, so values are for one bond. Changes of conformer and of hydrogen bonds, the moves of protons away from an intermediate's centre or within the reactants' and products' complexes, and a metal's uptake of water are all taken to be fast.", "barriers_and_rates": "The barrier is the largest rise in free energy along the path, from the separate reactants, their complex, or any intermediate that is reached before that rise's top. B3LYP-D4, with estimated thermal terms, judges which minima off the path are so reached. But where such a minimum seemed deep enough to raise the barrier, and its way in lay within about 30 kJ/mol of that top, ωB97M-V at 25 °C settles it for all methods. Every method's barrier is along the path that is lowest by ωB97M-V, which needn't be its own lowest. Rates are Eyring's, with no tunnelling or recrossing. The continuum is that of pure water at 25 °C at every temperature, which is a rough stand-in for a hot or concentrated bath, and its own entropy is counted in the energy. Bringing molecules together costs a gas's entropy here, so a barrier from the separate reactants probably grows too fast with temperature, by roughly 15 kJ/mol in 100 K, and these rates give no reliable activation energy."}, "known_errors": "These calculations missed their check against measurements, in every method. On 31 measured rates of molecules in water, ωB97M-V's barriers are 13 kJ/mol (17%) off on average, which is over a hundredfold in rate. It orders 49 of 53 clearly different pairs of molecules' rates rightly, but its differences are about as far off as the measured ones are large. Against 19 etch rates of Si, Ge and their compounds, each taken as one site's barrier, it's 27 kJ/mol (30%) off, and orders only 16 of 21 clear pairs rightly, so it doesn't predict selectivities. Its 22 activation energies are 30 kJ/mol (51%) too low on average. No molecule tested an oxidation, fluoride's attack on Si, or any bond of Si or Ge but Si–O, and nothing tested HfO₂, ZrO₂, a low-k film or any III–V compound but AlN. For Si–Si and Si–H bonds, ωB97M-V's barriers are 4 kJ/mol (5%) off on average against five etch rates of silicon, in baths with no oxidant. In our own tests, three new searches in place of the one, with an earlier and less thorough way of following them up, moved 102 barriers by 4 kJ/mol (6%) on average, 13 of them by over 10, and by at most 26. Converging and vibrating the structures again in a triple-zeta basis on every atom moved 21 smaller cases' barriers by 1.2 kJ/mol (1.4%) on average, and by at most 4. The forces leave out the grid's response. Adding it, on a finer grid, moved 34 structures' free energies by 0.3 kJ/mol on average (0.4% of a typical barrier), and by at most 3.", "separate_reactants": {"about": "The zero of every level is the cluster alone at 1 mol/L, and the etchant together with its waters at 1 mol/L, each in the continuum.", "cluster": {"centre": "Si2", "centre's_charge": 0.58, "centre's_neighbours": [{"atoms": "Si2–Si10", "group": "SiH₂(Si), which leaves", "length_ang": 2.349, "bond_order": 0.96, "charge": 0.2}, {"atoms": "Si2–F1", "group": "F", "length_ang": 1.654, "bond_order": 0.59, "charge": -0.59, "hydrogen_bonds_accepted": 0, "angle_from_the_leaving_atom": 108}, {"atoms": "Si2–Si3", "group": "SiH₂(Si)", "length_ang": 2.35, "bond_order": 0.96, "charge": 0.2, "angle_from_the_leaving_atom": 110}, {"atoms": "Si2–Si11", "group": "SiH₂(Si)", "length_ang": 2.35, "bond_order": 0.96, "charge": 0.2, "angle_from_the_leaving_atom": 110}], "highest_filled_eV": -9.364, "lowest_empty_eV": -0.008}, "etchant_with_its_waters": {"molecules": "HF + 3 H₂O", "highest_filled_eV": -11.694}}, "mechanism": "associative: the centre takes a new group, and the bond breaks afterwards", "lowest_path_found": [{"point": "the reactants' complex", "molecules": "Si₁₀H₁₅F + HF + 3 H₂O", "free_energy_at_25_C_kJ_per_mol": {"ωB97M-V": 27.6, "PBE0-D3(BJ)": 25.0, "r²SCAN-D4": 26.6, "LC-ωPBE-D3(BJ)": 27.3, "ωB97M-V in C-PCM": 33.7}, "energy_without_thermal_terms_by_ωB97M-V_kJ_per_mol": -20.7, "centre": "Si2", "centre's_charge": 0.55, "centre's_neighbours": [{"atoms": "Si2–Si10", "group": "SiH₂(Si), which leaves", "length_ang": 2.349, "bond_order": 0.97, "charge": 0.21}, {"atoms": "Si2–F1", "group": "F", "length_ang": 1.667, "bond_order": 0.58, "charge": -0.57, "hydrogen_bonds_accepted": 1, "angle_from_the_leaving_atom": 108}, {"atoms": "Si2–Si3", "group": "SiH₂(Si)", "length_ang": 2.349, "bond_order": 0.97, "charge": 0.21, "angle_from_the_leaving_atom": 110}, {"atoms": "Si2–Si11", "group": "SiH₂(Si)", "length_ang": 2.348, "bond_order": 0.97, "charge": 0.22, "angle_from_the_leaving_atom": 111}], "imaginary_modes_counted_as_real_per_cm": ["11i"]}, {"point": "saddle 1", "what": "Between the two ends of its descents, Si2–F12 forms, H33 moves from F12 to O13 and H37 moves from O13 to O15.", "unstable_mode_per_cm": "365i", "that_mode_mostly_changes": ["O15–H37", "O13–H37"], "free_energy_at_25_C_kJ_per_mol": {"ωB97M-V": 54.3, "PBE0-D3(BJ)": 56.8, "r²SCAN-D4": 48.2, "LC-ωPBE-D3(BJ)": 61.0, "ωB97M-V in C-PCM": 70.5}, "energy_without_thermal_terms_by_ωB97M-V_kJ_per_mol": 1.8, "centre": "Si2", "centre's_charge": 0.78, "centre's_neighbours": [{"atoms": "Si2–Si10", "group": "SiH₂(Si), which leaves", "length_ang": 2.353, "bond_order": 0.94, "charge": 0.18}, {"atoms": "Si2–F1", "group": "F", "length_ang": 1.672, "bond_order": 0.56, "charge": -0.6, "hydrogen_bonds_accepted": 0, "angle_from_the_leaving_atom": 119}, {"atoms": "Si2–Si3", "group": "SiH₂(Si)", "length_ang": 2.45, "bond_order": 0.82, "charge": 0.07, "angle_from_the_leaving_atom": 96}, {"atoms": "Si2–Si11", "group": "SiH₂(Si)", "length_ang": 2.355, "bond_order": 0.94, "charge": 0.17, "angle_from_the_leaving_atom": 122}, {"atoms": "Si2–F12", "group": "F", "length_ang": 1.947, "bond_order": 0.28, "charge": -0.61, "hydrogen_bonds_accepted": 2, "angle_from_the_leaving_atom": 87}], "other_changing_bonds": [{"atoms": "F12–H33", "length_ang": 1.542, "bond_order": 0.14}, {"atoms": "O13–H37", "length_ang": 1.162, "bond_order": 0.46}, {"atoms": "O15–H37", "length_ang": 1.262, "bond_order": 0.37}]}, {"point": "intermediate 1", "what": "an adduct", "molecules": "Si₁₀H₁₅F₂⁻ + H₃O⁺ + 2 H₂O", "free_energy_at_25_C_kJ_per_mol": {"ωB97M-V": 50.6, "PBE0-D3(BJ)": 53.8, "r²SCAN-D4": 50.8, "LC-ωPBE-D3(BJ)": 57.5, "ωB97M-V in C-PCM": 69.9}, "energy_without_thermal_terms_by_ωB97M-V_kJ_per_mol": -9.8, "centre": "Si2", "centre's_charge": 0.84, "centre's_neighbours": [{"atoms": "Si2–Si10", "group": "SiH₂(Si), which leaves", "length_ang": 2.474, "bond_order": 0.78, "charge": 0.05}, {"atoms": "Si2–F1", "group": "F", "length_ang": 1.674, "bond_order": 0.55, "charge": -0.6, "hydrogen_bonds_accepted": 0, "angle_from_the_leaving_atom": 88}, {"atoms": "Si2–Si3", "group": "SiH₂(Si)", "length_ang": 2.355, "bond_order": 0.93, "charge": 0.17, "angle_from_the_leaving_atom": 94}, {"atoms": "Si2–Si11", "group": "SiH₂(Si)", "length_ang": 2.354, "bond_order": 0.93, "charge": 0.17, "angle_from_the_leaving_atom": 94}, {"atoms": "Si2–F12", "group": "F", "length_ang": 1.858, "bond_order": 0.33, "charge": -0.62, "hydrogen_bonds_accepted": 1, "angle_from_the_leaving_atom": 173}]}, {"point": "held point 1", "what": "No lower saddle was found for this part, in which Si2–Si10 breaks. In its place this is the structure relaxed with Si2–Si10 held apart, from which DFT falls to the bonded side when it's let go.", "force_left_on_that_bond_eV_per_ang": 0.12, "free_energy_at_25_C_kJ_per_mol": {"ωB97M-V": 91.7, "PBE0-D3(BJ)": 102.9, "r²SCAN-D4": 95.7, "LC-ωPBE-D3(BJ)": 115.5, "ωB97M-V in C-PCM": 106.5}, "energy_without_thermal_terms_by_ωB97M-V_kJ_per_mol": 43.8, "centre": "Si2", "centre's_charge": 1.14, "centre's_neighbours": [{"atoms": "Si2–Si10", "group": "SiH₂(Si), which leaves", "length_ang": 3.816, "bond_order": 0.08, "charge": -0.34}, {"atoms": "Si2–F1", "group": "F", "length_ang": 1.641, "bond_order": 0.61, "charge": -0.57, "hydrogen_bonds_accepted": 1, "angle_from_the_leaving_atom": 86}, {"atoms": "Si2–Si3", "group": "SiH₂(Si)", "length_ang": 2.357, "bond_order": 0.94, "charge": 0.18, "angle_from_the_leaving_atom": 77}, {"atoms": "Si2–Si11", "group": "SiH₂(Si)", "length_ang": 2.353, "bond_order": 0.94, "charge": 0.18, "angle_from_the_leaving_atom": 73}, {"atoms": "Si2–F12", "group": "F", "length_ang": 1.646, "bond_order": 0.59, "charge": -0.59, "hydrogen_bonds_accepted": 0, "angle_from_the_leaving_atom": 173}]}, {"point": "intermediate 2", "what": "an intermediate with the bond broken and a new group on the centre", "molecules": "Si₁₀H₁₅F₂⁻ + H₃O⁺ + 2 H₂O", "free_energy_at_25_C_kJ_per_mol": {"ωB97M-V": 87.7, "PBE0-D3(BJ)": 94.7, "r²SCAN-D4": 89.5, "LC-ωPBE-D3(BJ)": 110.7, "ωB97M-V in C-PCM": 102.4}, "energy_without_thermal_terms_by_ωB97M-V_kJ_per_mol": 38.4, "centre": "Si2", "centre's_charge": 1.13, "centre's_neighbours": [{"atoms": "Si2–Si10", "group": "SiH₂(Si), which leaves", "length_ang": 3.795, "bond_order": 0.04, "charge": -0.23}, {"atoms": "Si2–F1", "group": "F", "length_ang": 1.647, "bond_order": 0.59, "charge": -0.57, "hydrogen_bonds_accepted": 1, "angle_from_the_leaving_atom": 75}, {"atoms": "Si2–Si3", "group": "SiH₂(Si)", "length_ang": 2.357, "bond_order": 0.94, "charge": 0.18, "angle_from_the_leaving_atom": 76}, {"atoms": "Si2–Si11", "group": "SiH₂(Si)", "length_ang": 2.356, "bond_order": 0.94, "charge": 0.19, "angle_from_the_leaving_atom": 79}, {"atoms": "Si2–F12", "group": "F", "length_ang": 1.646, "bond_order": 0.59, "charge": -0.59, "hydrogen_bonds_accepted": 0, "angle_from_the_leaving_atom": 175}]}, {"point": "saddle 2", "what": "Between the two ends of its descents, H37 moves from O15 to Si10.", "unstable_mode_per_cm": "108i", "that_mode_mostly_changes": ["Si10–H37"], "free_energy_at_25_C_kJ_per_mol": {"ωB97M-V": 100.1, "PBE0-D3(BJ)": 108.5, "r²SCAN-D4": 103.9, "LC-ωPBE-D3(BJ)": 124.0, "ωB97M-V in C-PCM": 117.3}, "energy_without_thermal_terms_by_ωB97M-V_kJ_per_mol": 46.3, "centre": "Si2", "centre's_charge": 1.13, "centre's_neighbours": [{"atoms": "Si2–Si10", "group": "SiH₂(Si), which leaves", "length_ang": 3.804, "bond_order": 0.04, "charge": -0.29}, {"atoms": "Si2–F1", "group": "F", "length_ang": 1.646, "bond_order": 0.59, "charge": -0.59, "hydrogen_bonds_accepted": 0, "angle_from_the_leaving_atom": 175}, {"atoms": "Si2–Si3", "group": "SiH₂(Si)", "length_ang": 2.358, "bond_order": 0.94, "charge": 0.17, "angle_from_the_leaving_atom": 76}, {"atoms": "Si2–Si11", "group": "SiH₂(Si)", "length_ang": 2.356, "bond_order": 0.94, "charge": 0.19, "angle_from_the_leaving_atom": 79}, {"atoms": "Si2–F12", "group": "F", "length_ang": 1.647, "bond_order": 0.6, "charge": -0.57, "hydrogen_bonds_accepted": 1, "angle_from_the_leaving_atom": 75}], "other_changing_bonds": [{"atoms": "Si10–H37", "length_ang": 2.91, "bond_order": 0.04}]}, {"point": "the products' complex", "molecules": "Si₁₀H₁₆F₂ + 3 H₂O", "free_energy_at_25_C_kJ_per_mol": {"ωB97M-V": -55.3, "PBE0-D3(BJ)": -19.9, "r²SCAN-D4": -37.1, "LC-ωPBE-D3(BJ)": -32.4, "ωB97M-V in C-PCM": -54.1}, "energy_without_thermal_terms_by_ωB97M-V_kJ_per_mol": -96.5, "centre": "Si2", "centre's_charge": 1.16, "centre's_neighbours": [{"atoms": "Si2–Si10", "group": "SiH₃(Si), which leaves", "length_ang": 4.442, "bond_order": 0, "charge": 0.41}, {"atoms": "Si2–F1", "group": "F", "length_ang": 1.647, "bond_order": 0.58, "charge": -0.6, "hydrogen_bonds_accepted": 0}, {"atoms": "Si2–Si3", "group": "SiH₂(Si)", "length_ang": 2.353, "bond_order": 0.94, "charge": 0.18}, {"atoms": "Si2–Si11", "group": "SiH₂(Si)", "length_ang": 2.352, "bond_order": 0.94, "charge": 0.18}, {"atoms": "Si2–F12", "group": "F", "length_ang": 1.643, "bond_order": 0.6, "charge": -0.57, "hydrogen_bonds_accepted": 1}], "imaginary_modes_counted_as_real_per_cm": ["3i"]}], "barrier": {"at_25_C_kJ_per_mol": {"ωB97M-V": 100.1, "PBE0-D3(BJ)": 108.5, "r²SCAN-D4": 103.9, "LC-ωPBE-D3(BJ)": 124.0, "ωB97M-V in C-PCM": 117.3}, "range_over_the_methods_kJ_per_mol": 23.9, "that_range_as_percent_of_ωB97M-V's_barrier": 24, "by_ωB97M-V_it_runs": "from the separate reactants to saddle 2", "its_parts_by_ωB97M-V_kJ_per_mol": {"energy_in_a_vacuum": 81.8, "the_continuum": -35.5, "zero_point_energy": 2.6, "thermal_enthalpy": 1.4, "minus_T_times_entropy": 49.8}, "the_same_rise_by_the_structures'_B3LYP-D4_kJ_per_mol": 126.6}, "rates": [{"celsius": 25, "barrier_by_ωB97M-V_kJ_per_mol": 100.1, "log10_of_the_rate_per_second_with_1_mol_per_L_of_etchant": {"ωB97M-V": -4.7, "PBE0-D3(BJ)": -6.2, "r²SCAN-D4": -5.4, "LC-ωPBE-D3(BJ)": -8.9, "ωB97M-V in C-PCM": -7.8}, "log10_of_the_dilute_rate_constant_from_the_separate_reactants_by_ωB97M-V_L_per_mol_s": -4.7}, {"celsius": 80, "barrier_by_ωB97M-V_kJ_per_mol": 110.1, "log10_of_the_rate_per_second_with_1_mol_per_L_of_etchant": {"ωB97M-V": -3.4, "PBE0-D3(BJ)": -4.7, "r²SCAN-D4": -4.0, "LC-ωPBE-D3(BJ)": -7.0, "ωB97M-V in C-PCM": -6.0}}], "net_reaction": {"about": "That bond's reaction with the neutral reagent, between separate molecules in the continuum with no explicit water, each at 1 mol/L but for water, which is pure. Against eight measured equilibria, ωB97M-V's net reactions are 28 kJ/mol (109%) too favourable for the four in which HF replaces a borate's OH, and 6 (47%) off on average for the rest. Against the NBS tables (Wagman et al., J. Phys. Chem. Ref. Data 11, Suppl. 2, 1982), ωB97M-V in SMD hydrates a lone HF 14 kJ/mol (43%) too weakly, and a water 4 kJ/mol (16%) too strongly, which by itself makes the side with HF too high.", "smiles": "F + F[Si]12[SiH2][SiH]3[SiH2][SiH]([SiH2][SiH]([SiH2]3)[SiH2]1)[SiH2]2 >> F[Si]1(F)[SiH2][SiH]2[SiH2][SiH]([SiH3])[SiH2][SiH]([SiH2]2)[SiH2]1", "free_energy_at_25_C_kJ_per_mol": {"ωB97M-V": -88.4, "PBE0-D3(BJ)": -65.6, "r²SCAN-D4": -85.0, "LC-ωPBE-D3(BJ)": -69.6, "CCSD(T)": -80.1, "ωB97M-V in C-PCM": -88.0}, "energy_without_thermal_terms_by_ωB97M-V_kJ_per_mol": -114.7}, "starts_in_the_search": 8754, "series": ["A bond at a corner of a ten-atom cage cut from silicon and capped with H, as on a (111) face, in which what changes is the centre's groups", "Si–Si bonds of a centre with F in cages cut from silicon, in which what changes is the site", "SiF–Si at a corner of a ten-atom cage cut from silicon and capped with H, as on a (111) face with each etchant"], "structures_ang": {"the separate cluster": ["F 1.876 -2.134 2.765", "Si 1.092 -1.247 1.609", "Si -1.159 -1.917 1.536", "Si -2.263 -0.641 -0.101", "Si -1.252 -1.003 -2.188", "Si 1.004 -0.361 -2.099", "Si 1.149 1.914 -1.541", "Si 0.135 2.288 0.543", "Si -2.117 1.635 0.453", "Si 1.247 1.026 2.183", "Si 2.115 -1.638 -0.469", "H -1.791 -1.705 2.868", "H -1.241 -3.365 1.202", "H -3.694 -1.060 -0.152", "H -1.957 -0.202 -3.227", "H -1.356 -2.441 -2.560", "H 1.651 -0.600 -3.421", "H 0.465 2.729 -2.583", "H 2.577 2.332 -1.489", "H 0.230 3.733 0.900", "H -2.766 1.877 1.772", "H -2.832 2.444 -0.571", "H 0.624 1.248 3.517", "H 2.680 1.425 2.260", "H 2.031 -3.086 -0.804", "H 3.552 -1.252 -0.402"], "the reactants' complex": ["F 2.901 0.399 -0.275", "Si 1.283 0.799 -0.298", "Si 0.366 0.054 -2.328", "Si -1.911 0.633 -2.357", "Si -2.125 2.963 -2.176", "Si -1.179 3.696 -0.156", "Si -2.267 2.657 1.645", "Si -2.046 0.327 1.471", "Si -2.990 -0.406 -0.549", "Si 0.228 -0.264 1.511", "Si 1.103 3.133 -0.115", "F 3.364 -2.828 2.514", "O 1.655 -3.756 -0.736", "O 3.698 -2.287 0.191", "O 1.187 -4.458 1.896", "H 0.519 -1.424 -2.429", "H 1.086 0.683 -3.469", "H -2.508 0.167 -3.641", "H -3.566 3.336 -2.214", "H -1.443 3.623 -3.323", "H -1.309 5.178 -0.043", "H -3.710 3.024 1.633", "H -1.678 3.127 2.930", "H -2.732 -0.334 2.618", "H -4.441 -0.072 -0.576", "H -2.851 -1.884 -0.663", "H 0.863 0.171 2.785", "H 0.370 -1.737 1.383", "H 1.727 3.583 1.159", "H 1.820 3.778 -1.249", "H 3.534 -1.341 0.019", "H 1.361 -4.039 0.164", "H 0.930 -3.212 -1.082", "H 2.951 -2.777 -0.258", "H 3.527 -2.561 1.532", "H 1.909 -3.901 2.256", "H 0.373 -4.051 2.231"], "saddle 1": ["F -2.165 0.558 2.445", "Si -1.230 0.317 1.080", "Si -1.424 2.703 0.560", "Si -0.331 3.482 -1.376", "Si 1.960 3.007 -1.241", "Si 2.195 0.734 -0.718", "Si 1.259 -0.588 -2.414", "Si -0.975 0.020 -2.789", "Si -1.118 2.314 -3.250", "Si -2.269 -0.457 -0.884", "Si 1.112 0.318 1.327", "F -1.241 -1.528 1.699", "O -0.279 -2.357 3.900", "O 0.201 -3.507 0.507", "O 1.282 -3.895 2.873", "H -2.857 3.118 0.403", "H -0.907 3.552 1.681", "H -0.524 4.949 -1.587", "H 2.646 3.323 -2.526", "H 2.611 3.820 -0.174", "H 3.641 0.389 -0.573", "H 1.327 -2.025 -2.015", "H 2.048 -0.441 -3.670", "H -1.508 -0.766 -3.942", "H -0.320 2.653 -4.462", "H -2.538 2.664 -3.536", "H -3.574 0.251 -1.044", "H -2.570 -1.917 -0.879", "H 1.668 -0.939 1.902", "H 1.490 1.420 2.262", "H -0.366 -2.763 0.810", "H -0.946 -2.836 4.423", "H -0.747 -1.978 3.090", "H 0.997 -3.809 1.909", "H 0.767 -3.131 -0.185", "H 2.187 -3.544 2.925", "H 0.494 -3.110 3.469"], "intermediate 1": ["F 0.538 2.592 2.885", "Si 0.306 1.469 1.666", "Si -1.824 0.490 1.438", "Si -2.155 -0.416 -0.707", "Si -0.267 -1.581 -1.467", "Si 1.573 -0.140 -1.658", "Si 1.014 1.636 -3.084", "Si -0.754 2.819 -2.096", "Si -2.594 1.367 -2.166", "Si -0.224 3.344 0.142", "Si 2.182 0.790 0.415", "F 0.733 0.216 2.970", "O 0.906 -2.300 2.775", "O 2.661 -3.081 1.066", "O -1.329 -3.384 2.110", "H -2.126 -0.564 2.450", "H -2.863 1.547 1.619", "H -3.320 -1.351 -0.668", "H -0.563 -2.176 -2.802", "H 0.053 -2.710 -0.547", "H 2.732 -0.902 -2.211", "H 0.629 1.130 -4.432", "H 2.208 2.511 -3.260", "H -1.054 4.029 -2.922", "H -3.839 2.059 -1.725", "H -2.828 0.869 -3.552", "H 0.903 4.331 0.048", "H -1.384 4.160 0.631", "H 3.018 1.990 0.114", "H 3.078 -0.170 1.125", "H 3.298 -2.375 0.865", "H 0.002 -2.697 2.497", "H 0.834 -1.291 2.816", "H 2.236 -3.280 0.215", "H 1.605 -2.569 2.075", "H -2.066 -2.758 2.212", "H -1.320 -3.605 1.164"], "held point 1": ["F 2.138 1.740 1.733", "Si 1.134 0.462 1.963", "Si 1.498 -1.224 0.357", "Si -0.398 -2.596 0.123", "Si -1.613 -2.548 2.131", "Si -2.612 -0.444 2.417", "Si -3.912 0.070 0.537", "Si -2.549 0.230 -1.363", "Si -1.721 -1.937 -1.700", "Si -0.744 1.738 -1.104", "Si -0.970 1.219 2.696", "F 1.786 -0.187 3.328", "O 2.446 1.990 -1.736", "O 2.510 0.266 -3.623", "O 4.313 1.546 -0.055", "H 1.976 -0.694 -0.939", "H 2.596 -2.057 0.935", "H 0.108 -3.985 -0.092", "H -2.674 -3.593 2.105", "H -0.706 -2.851 3.276", "H -3.445 -0.460 3.656", "H -4.615 1.360 0.800", "H -4.965 -0.977 0.390", "H -3.493 0.496 -2.500", "H -2.800 -2.953 -1.879", "H -0.862 -2.004 -2.919", "H -1.538 2.972 -0.719", "H -0.612 2.029 -2.595", "H -0.790 1.491 4.152", "H -1.357 2.492 2.041", "H 3.880 1.674 0.808", "H 1.554 1.844 -1.279", "H 2.505 1.291 -2.492", "H 3.379 0.187 -4.051", "H 2.330 -0.614 -3.252", "H 3.206 1.812 -1.057", "H 5.015 2.216 -0.093"], "intermediate 2": ["F -1.982 -2.048 -0.997", "Si -2.168 -0.761 0.014", "Si -0.592 -0.880 1.762", "Si 0.134 1.247 2.459", "Si -1.531 2.836 2.002", "Si -1.755 3.123 -0.316", "Si 0.313 3.691 -1.273", "Si 1.851 1.960 -0.914", "Si 2.147 1.844 1.410", "Si 1.145 -0.148 -1.734", "Si -2.674 1.167 -1.243", "F -3.595 -1.169 0.725", "O -0.590 -4.500 -0.853", "O 1.673 -4.247 0.277", "O 3.040 -2.776 -1.159", "H -1.268 -1.562 2.903", "H 0.548 -1.731 1.336", "H 0.330 1.166 3.938", "H -1.162 4.134 2.633", "H -2.829 2.398 2.592", "H -2.747 4.212 -0.565", "H 0.094 3.903 -2.734", "H 0.718 5.013 -0.706", "H 3.163 2.410 -1.482", "H 3.172 0.822 1.774", "H 2.600 3.138 2.001", "H -0.141 -0.126 -0.896", "H 0.508 0.347 -3.022", "H -2.260 0.957 -2.653", "H -4.161 1.291 -1.222", "H 3.237 -3.216 -2.004", "H -1.174 -5.129 -0.399", "H -1.087 -3.660 -0.884", "H 1.560 -3.798 1.135", "H 0.734 -4.340 -0.149", "H 2.478 -1.966 -1.402", "H 2.273 -3.603 -0.356"], "saddle 2": ["F -3.490 0.580 -1.658", "Si -1.920 0.187 -1.362", "Si -1.273 1.633 0.385", "Si -0.998 0.516 2.437", "Si -2.369 -1.387 2.472", "Si -1.588 -2.974 0.930", "Si 0.656 -3.501 1.382", "Si 1.974 -1.577 1.158", "Si 1.242 -0.082 2.808", "Si 1.795 -0.522 -0.952", "Si -1.915 -2.167 -1.256", "F -1.237 0.694 -2.773", "O -0.105 3.264 -3.229", "O 2.907 2.661 -0.330", "O 2.293 2.635 -2.788", "H -2.366 2.638 0.524", "H -0.041 2.358 -0.018", "H -1.455 1.461 3.499", "H -3.775 -1.008 2.152", "H -2.361 -1.980 3.840", "H -2.431 -4.202 1.051", "H 1.085 -4.545 0.404", "H 0.697 -4.140 2.733", "H 3.379 -1.954 1.519", "H 2.056 1.169 2.797", "H 1.334 -0.644 4.188", "H 0.267 -0.418 -0.839", "H 1.813 -1.782 -1.800", "H -0.916 -2.702 -2.215", "H -3.266 -2.603 -1.718", "H -0.458 3.844 -2.534", "H 1.297 2.928 -2.955", "H -0.608 2.431 -3.147", "H 2.215 3.032 0.242", "H 2.735 1.684 -0.328", "H 2.534 2.826 -1.796", "H 2.294 1.651 -2.822"], "the products' complex": ["F -2.523 1.097 0.663", "Si -0.899 1.293 0.860", "Si -0.167 -0.767 1.730", "Si 1.163 -2.000 0.234", "Si 2.474 -0.684 -1.196", "Si 1.093 0.713 -2.478", "Si -0.255 -0.649 -3.838", "Si -1.475 -2.282 -2.671", "Si -0.134 -3.421 -1.115", "Si -3.400 -1.384 -1.652", "Si -0.184 2.204 -1.187", "F -0.934 2.452 2.025", "O 1.673 1.606 1.264", "O -0.372 2.026 4.796", "O 2.228 1.757 3.932", "H -1.368 -1.571 2.094", "H 0.600 -0.510 2.976", "H 2.055 -2.870 1.058", "H 3.161 -1.610 -2.143", "H 3.526 0.076 -0.473", "H 1.936 1.543 -3.389", "H -1.193 0.197 -4.628", "H 0.645 -1.342 -4.804", "H -1.939 -3.282 -3.678", "H -0.999 -4.284 -0.262", "H 0.798 -4.315 -1.861", "H -4.602 -2.090 -2.171", "H -3.542 0.063 -1.955", "H -1.381 2.640 -1.958", "H 0.636 3.410 -0.890", "H -3.353 -1.566 -0.179", "H 2.087 2.378 0.851", "H 1.894 1.687 2.227", "H 1.336 1.896 4.336", "H -0.571 2.775 5.378", "H -0.754 2.267 3.934", "H 2.739 2.545 4.171"]}, "run_times": ["search by a learned potential (OrbMol-v2) plus a model of solvation (37 atoms): 1,125 s on 32 vCPUs (AMD EPYC).", "convergence of saddles, with the descents to their ends, by B3LYP-D4 in C-PCM water, in PySCF, 4 runs (37 atoms): 2,069 to 4,783 s each on 16 vCPUs (AMD EPYC, Intel Xeon).", "relaxation of the lowest candidates by B3LYP-D4 in C-PCM water, in PySCF, 6 runs (26 to 37 atoms): 123 to 1,381 s each on 16 vCPUs (AMD EPYC).", "vibrations by B3LYP-D4 in C-PCM water, in PySCF, 16 runs (26 to 37 atoms): 731 to 2,065 s each on 32 vCPUs (AMD EPYC, Intel Xeon).", "search by a learned potential (OrbMol-v2) plus a model of solvation, 3 runs (11 to 28 atoms): 38 to 303 s each on 16 vCPUs (AMD EPYC).", "relaxation of the lowest candidates by B3LYP-D4 in C-PCM water, in PySCF, 2 runs (2 to 11 atoms): 12 to 117 s each on 4 vCPUs (AMD EPYC).", "vibrations by B3LYP-D4 in C-PCM water, in PySCF, 2 runs (2 to 11 atoms): 7 to 113 s each on 4 vCPUs (AMD EPYC).", "search by a learned potential (OrbMol-v2) plus a model of solvation (2 atoms): 11 s on 4 vCPUs (AMD EPYC).", "def2-TZVPD single points in PySCF, in four functionals in SMD water, and in ωB97M-V also in C-PCM and a vacuum, 7 runs (37 atoms): 706 to 1,095 s each on 16 vCPUs (AMD EPYC, Intel Xeon).", "def2-TZVPD single points in PySCF, in four functionals in SMD water, and in ωB97M-V also in C-PCM and a vacuum, 2 runs (26 to 28 atoms): 487 to 640 s each on 8 vCPUs (AMD EPYC, Intel Xeon).", "def2-TZVPD single points in PySCF, in four functionals in SMD water, and in ωB97M-V also in C-PCM and a vacuum, 2 runs (2 to 11 atoms): 11 to 71 s each on 4 vCPUs (AMD EPYC)."]}